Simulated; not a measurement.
{"formula": "Ti3Ir", "space_group": "Pm-3n", "property": "sound speeds, the Debye temperature, and rough estimates of the thermal conductivity", "method": {"name": "Christoffel's equation for sound, starting from the crystal as relaxed in MS2", "program": "VASP 6.6.1", "in_general": "The elastic constants, from strained cells in the ground state's own method, give the speeds and the Debye temperature. Cahill's model gives the conductivity of a glass, and Slack's formula a rough one for the crystal, with no scattering calculated and the anharmonicity guessed from Poisson's ratio. In our test on 51 measured crystals, with r²SCAN's elastic constants, Slack's was typically off by a factor of 2.6, either way. The ground state's own program gives the stresses. Our own scripts fit the elastic constants to them, and apply the published formulas."}, "structure": {"cell": {"a": 4.985}, "sites": [["Ti", "6c", 0.25, 0, 0.5], ["Ir", "2a", 0, 0, 0]], "relaxed_in": "MS2", "starting_structure": "a measured one from the Crystallography Open Database"}, "values": {"longitudinal_sound_speed_of_a_polycrystal_in_km/s": null, "shear_sound_speed_of_a_polycrystal_in_km/s": null, "Debye_mean_of_the_sound_speeds_in_km/s": null, "highest_sound_speed_in_any_direction_in_km/s": null, "lowest_sound_speed_in_any_direction_in_km/s": null, "acoustic_impedance_of_a_polycrystal_in_MRayl": null, "Debye_temperature_from_the_elastic_constants_in_K": null, "least_lattice_thermal_conductivity_at_300_K_by_Cahill's_model_in_W/(m_K)": null, "lattice_thermal_conductivity_at_300_K_by_Slack's_formula_in_W/(m_K)": null}, "notes_on_the_results": {"notes": ["Sound, from the elastic constants by VASP's MS2: not settled. A strained cell lies 1.4 meV per atom lower than it would if its stress were linear in the strain, so the stresses give no reliable elastic constants. That can happen where a strain lets an open shell's orbitals or spins settle into another state, or where the crystal is near an instability."]}, "run_times": {"this_calculation": ["The learned potential PET-OMat, finite-difference Hessian to precondition DFT's relaxation, 5 runs (8 atoms): 10 to 11 s each on 4 vCPUs (Intel Xeon), summing to 53 s.", "VASP, MS2 relaxation in a fixed cell for the elastic constants, 5 runs (8 atoms, 14×14×14 k-mesh, spin-polarised): from 18 min (2 steps) to 5.9 h (4 steps) on 32 vCPUs, summing to 15 h.", "VASP, MS2 single point for the elastic constants (8 atoms, 14×14×14 k-mesh, spin-polarised): 27 min on 16 vCPUs (AMD EPYC).", "Together these used 473 vCPU-hours."]}}